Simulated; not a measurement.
{"material": "amorphous SiO₂/largely crystalline HfO₂ with an oxide layer of 75% Ho and 25% Ti", "family": "dipole layers between amorphous silica and largely crystalline hafnia", "design": {"dopant": "Ti", "codopant": "Ho", "share": 75}, "added_cations_1e14_per_cm2": {"Ho": 5.44, "Ti": 1.81}, "method": "Learned potentials made this structure. NEP89 quenched the two films, and PET-MAD relaxed them, and then, with every mass set to 25 u, melted the middle of the stack at 5000 K, held it at 3200 K for 4.5 ps, cooled it to 1400 K in 9 ps and then to 100 K, and relaxed it. r²SCAN in our DFT code at 500 eV (PAW, Γ point, dipole correction) then relaxed it for up to 12 steps, towards 0.12 eV/Å. Atoms tagged 0 stayed where the potentials put them, and those tagged 2 moved as one body. The undoped stacks' and crystalline oxides' values were calculated beforehand in our DFT code, with the same PAW files. A threshold shift is the vacuum step of a blank, which is the same stack with a layer of HfO₂, less this stack's. The learned potential is poor for open 4f shells, so it melted Y in place of Ho, and only the DFT relaxation tells the two apart. There Ho is trivalent, with its 4f electrons held in the core, so their levels are left out of the gap.", "check_against_measurements": "This method missed its check: for six elements, differences between mean shifts were 0.32 V off, where 0.25 was allowed and predicting no change gives 0.44. That supports a large change's direction, and not its size. The other quantities are unchecked. No measured shift was compared for Ho. Measured with Ti alone, in other stacks: about +0.25 V for 1 nm of its oxide (Maeng et al., Applied Physics Letters 96, 082905, 2010).", "limits": "There is no silicon channel, gate metal or fixed charge, and the layer was put at the interface by hand. The potentials have no explicit long-range electrostatics. PET-MAD's energies favour large dipoles more than r²SCAN's do, so it probably exaggerates differences between layers. The slab's free faces can set its gap. The melt's height is fixed by an assumed volume for each oxide, which the added thickness mostly repeats.", "note": "This is one small glass. Its step scatters from glass to glass by 0.6 to 1.2 V, depending on the layer, so only the mean of many is a prediction. A state's shares are as our DFT code divides it among the atoms, and another division would give other shares.", "caution": "Some of these results are doubtful; see the notes after them.", "zero_of_the_shifts": "The blank only adds HfO₂ to HfO₂, which should shift nothing, yet its vacuum step lies 0.26 ± 0.05 V from that of the stack with no layer, for an unknown cause. So the zero of these shifts is unsure by about that much, and those from the blank were mostly more negative than the measured ones. This layer's mean shift is negative from the blank and positive from the stack with no layer, so the calculation doesn't show which way it moves a threshold.", "threshold_shift_of_all_cells_V": {"mean": -0.199, "standard_error": 0.074, "cells": 127, "mean_from_the_stack_with_no_layer": 0.061}, "r2SCAN": {"vacuum_step_hafnia_less_silica_eV": -0.099, "slab_gap_eV": 3.081, "highest_filled_state_shares": {"Si": 0.0, "O": 0.95, "Hf": 0.05, "Ho": 0.0, "Ti": 0.0}, "lowest_empty_state_shares": {"Si": 0.0, "O": 0.19, "Hf": 0.03, "Ho": 0.0, "Ti": 0.78}, "threshold_shift_V": -0.297, "largest_force_left_eV_per_angstrom": 0.088, "dopants": {"Ho": {"effective_coordination_number": 5.38, "oxygen_bond_angstrom": 2.221, "share_of_its_oxygens_on_Si": 0.5, "share_of_its_oxygens_on_Hf": 0.69}, "Ti": {"effective_coordination_number": 5.05, "oxygen_bond_angstrom": 1.94, "share_of_its_oxygens_on_Si": 0.3, "share_of_its_oxygens_on_Hf": 0.8}}, "Si_O_Si_bridges": 38, "oxygens_on_one_Si": 20, "O_O_bonds": 0}, "structure_from_the_learned_potentials": {"cell_angstrom": [10.5, 10.5, 30.0], "elements": "Si O O Si Si Si Si O O Si Si O Si O O O O O O Si O O Si O O O O Si O Si O Si O O O O O O Si O O O Si O Si O Si Si O Si O Si Si O O Si O O O O O O O Si O Si O O O O O O O O O O Hf O O O O O O Hf Hf O Hf Hf Hf Hf O Hf O O Hf Hf Hf O O O O O O Hf Hf O O O O O O O Hf O O Hf O O O O O Hf O Hf O O O O O O O Hf O Hf O Hf Hf O O O Hf O Hf Hf O O O O Ho O Ti Ho O Ho O Ti O O Ho O O Ho O O Ho", "tags": "111001111100101010001101100110101000101010111000011100101001101101110101111211211211111112111211211121221121112122111221211122121221121121112211111111111111111111111", "positions_angstrom": [[3.709, 2.801, 12.015], [3.4, 3.311, 10.544], [4.306, 9.506, 12.522], [3.596, 3.694, 6.561], [5.059, 10.08, 8.381], [9.397, 4.84, 11.568], [1.76, 6.861, 14.067], [8.823, 1.087, 11.702], [4.715, 3.785, 12.756], [6.143, 6.23, 11.002], [6.963, 6.134, 8.148], [6.933, 4.547, 8.439], [9.896, 10.409, 11.236], [4.485, 0.013, 5.171], [6.787, 5.233, 12.18], [4.47, 0.942, 7.685], [4.213, 1.268, 11.728], [0.477, 1.61, 7.828], [4.698, 9.013, 7.233], [1.615, 8.083, 7.02], [9.666, 7.086, 17.941], [0.011, 6.006, 9.215], [4.222, 6.594, 6.514], [2.394, 2.464, 12.895], [8.815, 4.116, 10.22], [10.227, 4.294, 7.17], [6.672, 10.283, 8.548], [4.94, 10.365, 11.314], [6.937, 2.06, 13.112], [5.058, 1.201, 6.168], [9.237, 4.08, 12.948], [3.952, 9.093, 5.769], [9.949, 10.438, 9.628], [4.401, 7.62, 5.233], [2.312, 8.982, 5.811], [0.42, 6.954, 6.948], [5.638, 7.417, 11.958], [8.428, 6.353, 7.446], [3.817, 4.526, 9.582], [5.656, 6.439, 7.256], [5.079, 5.28, 10.214], [4.059, 3.789, 8.109], [7.257, 1.557, 11.621], [6.515, 0.127, 11.34], [7.603, 3.417, 9.394], [4.502, 2.638, 5.717], [7.608, 0.792, 7.649], [0.862, 3.185, 7.645], [8.03, 2.126, 8.52], [9.671, 7.578, 12.605], [0.786, 0.266, 11.905], [1.165, 5.121, 9.921], [9.959, 5.845, 7.686], [2.048, 3.235, 6.545], [9.408, 8.979, 11.817], [10.395, 0.1, 8.082], [6.943, 6.81, 9.66], [1.39, 3.783, 9.072], [3.802, 5.15, 5.913], [4.457, 9.827, 9.859], [8.963, 7.534, 14.023], [8.996, 0.065, 7.22], [0.591, 4.723, 11.393], [9.057, 0.224, 19.048], [0.916, 9.347, 7.821], [8.67, 3.649, 15.876], [6.729, 2.672, 10.562], [0.812, 7.288, 12.806], [6.688, 1.162, 6.332], [2.667, 5.702, 9.831], [2.917, 7.122, 7.429], [9.124, 6.428, 11.593], [9.335, 2.37, 15.107], [7.246, 4.008, 15.134], [9.836, 9.48, 19.836], [6.747, 0.241, 24.829], [7.747, 0.774, 14.466], [4.862, 7.085, 18.809], [8.677, 6.018, 23.189], [8.398, 1.272, 20.095], [5.765, 6.287, 14.705], [9.941, 3.977, 22.448], [7.998, 3.17, 17.313], [1.385, 10.014, 18.996], [2.84, 4.243, 16.161], [1.61, 4.958, 17.732], [4.089, 1.462, 18.886], [7.74, 2.976, 19.296], [0.221, 2.447, 21.235], [5.275, 5.818, 23.699], [0.786, 6.183, 19.841], [5.594, 2.308, 21.995], [2.004, 5.257, 14.308], [3.587, 9.409, 23.657], [2.72, 6.29, 18.895], [10.396, 5.924, 21.812], [7.614, 7.596, 22.483], [4.076, 2.389, 20.661], [1.037, 7.384, 15.428], [6.03, 2.027, 18.477], [6.659, 4.819, 24.673], [0.667, 9.359, 17.22], [0.379, 7.519, 22.953], [5.507, 9.86, 23.639], [8.227, 7.788, 19.128], [6.596, 8.211, 20.496], [7.421, 2.684, 22.74], [3.541, 7.689, 21.289], [8.024, 9.793, 18.226], [6.407, 3.736, 20.503], [1.999, 2.481, 22.574], [2.419, 0.777, 17.96], [2.751, 0.553, 22.402], [6.073, 7.888, 23.809], [6.19, 6.11, 21.914], [5.892, 5.65, 19.974], [3.887, 2.966, 17.451], [6.392, 0.273, 22.022], [4.633, 4.105, 22.676], [5.906, 5.017, 17.622], [3.52, 6.549, 24.201], [2.886, 4.029, 21.554], [3.157, 7.706, 14.05], [10.222, 5.189, 18.347], [8.556, 9.275, 23.1], [9.9, 0.809, 22.544], [3.547, 10.4, 20.605], [8.912, 2.405, 24.778], [2.63, 8.377, 18.778], [1.848, 5.644, 22.167], [4.467, 1.295, 23.226], [4.627, 8.769, 19.97], [6.516, 1.326, 15.879], [8.189, 0.934, 23.66], [3.512, 6.241, 16.869], [10.188, 9.4, 21.939], [8.313, 4.06, 23.874], [9.697, 4.791, 16.317], [1.091, 0.63, 20.714], [4.832, 8.386, 15.973], [2.47, 7.677, 22.957], [1.466, 9.608, 22.705], [5.843, 3.158, 16.696], [5.231, 8.121, 13.804], [7.023, 7.629, 17.243], [1.529, 3.459, 20.229], [2.105, 10.386, 15.087], [1.529, 2.886, 15.608], [2.48, 0.192, 13.059], [9.564, 3.752, 19.678], [6.033, 4.58, 13.745], [0.523, 0.954, 16.209], [9.133, 7.509, 21.05], [0.682, 3.591, 13.69], [10.192, 1.036, 18.276], [5.481, 6.6, 16.72], [3.85, 5.081, 20.008], [4.663, 3.975, 15.254], [6.295, 9.769, 16.798], [9.206, 10.261, 15.391], [7.802, 5.814, 19.347], [9.557, 8.146, 15.965], [6.596, 9.587, 14.369], [4.918, 10.104, 18.428], [2.617, 8.628, 16.29]]}, "structure_after_r2SCAN": {"cell_angstrom": [10.5, 10.5, 30.0], "elements": "Si O O Si Si Si Si O O Si Si O Si O O O O O O Si O O Si O O O O Si O Si O Si O O O O O O Si O O O Si O Si O Si Si O Si O Si Si O O Si O O O O O O O Si O Si O O O O O O O O O O Hf O O O O O O Hf Hf O Hf Hf Hf Hf O Hf O O Hf Hf Hf O O O O O O Hf Hf O O O O O O O Hf O O Hf O O O O O Hf O Hf O O O O O O O Hf O Hf O Hf Hf O O O Hf O Hf Hf O O O O Ho O Ti Ho O Ho O Ti O O Ho O O Ho O O Ho", "tags": "111001111100101010001101100110101000101010111000011100101001101101110101111211211211111112111211211121221121112122111221211122121221121121112211111111111111111111111", "positions_angstrom": [[3.649, 2.785, 11.975], [3.378, 3.271, 10.493], [4.179, 9.477, 12.496], [3.596, 3.694, 6.561], [5.059, 10.08, 8.381], [9.339, 4.81, 11.556], [1.654, 6.797, 13.984], [8.721, 1.044, 11.665], [4.643, 3.79, 12.688], [6.102, 6.237, 10.98], [6.963, 6.134, 8.148], [6.933, 4.547, 8.439], [9.832, 10.397, 11.238], [4.485, 0.013, 5.171], [6.722, 5.241, 12.16], [4.47, 0.942, 7.685], [4.159, 1.246, 11.734], [0.477, 1.61, 7.828], [4.698, 9.013, 7.233], [1.615, 8.083, 7.02], [9.462, 7.003, 17.813], [-0.005, 5.995, 9.217], [4.222, 6.594, 6.514], [2.325, 2.458, 12.842], [8.775, 4.068, 10.22], [10.227, 4.294, 7.17], [6.672, 10.283, 8.548], [4.851, 10.332, 11.305], [6.84, 2.001, 13.08], [5.058, 1.201, 6.168], [9.151, 4.062, 12.934], [3.952, 9.093, 5.769], [9.991, 10.466, 9.639], [4.401, 7.62, 5.233], [2.312, 8.982, 5.811], [0.42, 6.954, 6.948], [5.588, 7.438, 11.911], [8.428, 6.353, 7.446], [3.789, 4.521, 9.576], [5.656, 6.439, 7.256], [5.053, 5.282, 10.185], [4.059, 3.789, 8.109], [7.16, 1.516, 11.589], [6.427, 0.075, 11.33], [7.56, 3.398, 9.392], [4.502, 2.638, 5.717], [7.608, 0.792, 7.649], [0.862, 3.185, 7.645], [8.03, 2.126, 8.52], [9.593, 7.548, 12.531], [0.651, 0.281, 12.032], [1.136, 5.107, 9.936], [9.959, 5.845, 7.686], [2.048, 3.235, 6.545], [9.342, 8.937, 11.72], [10.395, 0.1, 8.082], [6.921, 6.814, 9.65], [1.39, 3.783, 9.072], [3.802, 5.15, 5.913], [4.402, 9.819, 9.832], [8.882, 7.516, 13.945], [8.996, 0.065, 7.22], [0.533, 4.681, 11.388], [8.918, 0.149, 18.944], [0.916, 9.347, 7.821], [8.563, 3.591, 15.784], [6.653, 2.632, 10.522], [0.727, 7.241, 12.717], [6.688, 1.162, 6.332], [2.638, 5.688, 9.871], [2.917, 7.122, 7.429], [9.048, 6.39, 11.531], [9.216, 2.295, 15.042], [7.14, 3.974, 15.056], [9.661, 9.375, 19.712], [6.521, 0.109, 24.704], [7.672, 0.706, 14.406], [4.673, 6.992, 18.709], [8.451, 5.885, 23.064], [8.296, 1.221, 20.001], [5.659, 6.267, 14.651], [9.715, 3.845, 22.322], [7.881, 3.158, 17.232], [1.267, 9.945, 18.924], [2.708, 4.178, 16.08], [1.461, 4.884, 17.633], [3.938, 1.387, 18.749], [7.582, 2.916, 19.208], [-0.011, 2.318, 21.121], [5.049, 5.685, 23.573], [0.604, 6.113, 19.718], [5.361, 2.221, 21.894], [1.86, 5.187, 14.232], [3.362, 9.276, 23.532], [2.543, 6.216, 18.806], [10.168, 5.791, 21.694], [7.388, 7.463, 22.357], [3.876, 2.266, 20.53], [0.924, 7.339, 15.332], [5.896, 1.955, 18.369], [6.434, 4.686, 24.547], [0.548, 9.288, 17.128], [0.154, 7.386, 22.828], [5.281, 9.728, 23.513], [8.039, 7.716, 19.013], [6.398, 8.104, 20.385], [7.195, 2.552, 22.614], [3.316, 7.58, 21.146], [7.861, 9.749, 18.12], [6.214, 3.637, 20.392], [1.773, 2.348, 22.448], [2.239, 0.733, 17.862], [2.526, 0.42, 22.276], [5.847, 7.756, 23.684], [5.968, 5.984, 21.792], [5.698, 5.541, 19.858], [3.76, 2.876, 17.316], [6.167, 0.141, 21.896], [4.407, 3.972, 22.55], [5.752, 4.946, 17.536], [3.295, 6.416, 24.075], [2.654, 3.9, 21.419], [3.066, 7.601, 13.983], [10.06, 5.118, 18.23], [8.33, 9.142, 22.975], [9.674, 0.677, 22.419], [3.279, 10.282, 20.431], [8.686, 2.272, 24.653], [2.487, 8.302, 18.639], [1.622, 5.511, 22.041], [4.242, 1.162, 23.1], [4.441, 8.682, 19.857], [6.442, 1.267, 15.814], [7.963, 0.801, 23.534], [3.352, 6.187, 16.774], [9.964, 9.26, 21.827], [8.088, 3.928, 23.748], [9.62, 4.716, 16.183], [0.878, 0.52, 20.62], [4.683, 8.35, 15.9], [2.245, 7.544, 22.831], [1.24, 9.475, 22.58], [5.726, 3.096, 16.594], [5.117, 8.086, 13.763], [6.812, 7.59, 17.204], [1.324, 3.3, 20.096], [2.046, 10.326, 15.049], [1.417, 2.803, 15.53], [2.42, 0.225, 13.058], [9.381, 3.731, 19.596], [5.932, 4.59, 13.712], [0.433, 0.871, 16.141], [8.929, 7.4, 20.939], [0.581, 3.511, 13.648], [10.054, 0.957, 18.172], [5.306, 6.549, 16.67], [3.646, 4.974, 19.898], [4.549, 3.954, 15.17], [6.145, 9.721, 16.716], [9.17, 10.2, 15.271], [7.616, 5.74, 19.259], [9.489, 8.115, 15.883], [6.497, 9.524, 14.35], [4.757, 10.025, 18.326], [2.488, 8.547, 16.218]]}, "notes_on_the_results": {"known_limit": "Where our DFT code holds a lanthanide's 4f shell in the core, it uses pslibrary's PAW files with an added f projector. That projector was set by agreement with VASP, so a repeat in VASP isn't wholly independent. "}, "run_times": ["melt and quench of 2 cells with the learned potential PET-MAD, 64 runs (165 atoms): 2,099 to 6,058 s each on 4 vCPUs (AMD EPYC, Intel Xeon).", "r²SCAN relaxation in our DFT code, 128 runs (165 atoms): 140 to 911 s each on 16 vCPUs (AMD EPYC, Intel Xeon).", "HSE06 single point in our DFT code, 4 runs (165 atoms): 481 to 736 s each on 16 vCPUs (AMD EPYC)."]}